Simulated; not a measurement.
{"formula": "Ag3TiSe4", "space_group": "P-43m", "property": "orbital make-up of the electronic states", "method": {"name": "r²SCAN+rVV10, with Löwdin's projections of the states", "program": "our DFT code", "known_error": "In our tests on 61 crystals, our DFT code and VASP agreed within 0.05 eV on a centre and 1 point on a share nine times in ten, but another choice of orbitals often changes a share by 10 to 60% of itself, and typically moves a centre by 0.1 eV, or by 0.3 for an early metal's d and 0.7 for a metal's p."}, "notes": ["Our DFT code projects the states on free atoms' orbitals, made orthogonal by Löwdin's method, and our own script averages over energy, so counts and shares are approximate.", "A shell's centre is the mean energy of the middle 80% of its filled states, over all its element's atoms, and its marks are the means around their 10% and 90% points. Its count includes its share of the bonds, so a formally empty shell has one too.", "Energies are from the Fermi level, and states are counted down to −12 eV, or −17 for Ti 3d and Se 4p. A shell may have gaps between its marks, so its centre is a mean and needn't be a level. Weight in a distant band can pull a mark far out, and the centre too.", "Densities of states are of both spins, and are converged to about 5%, except beside narrow peaks and in dips. Those at the Fermi level are averaged over about 0.1 eV, so beside a steep edge they take in its tail.", "The rest of the states lies in shells that aren't named, such as most elements' outer s, or in no orbital, as between the atoms. Most metals' empty p shells aren't projected on, so their neighbours' counts and shares take in part of that weight.", "These states are calculated without spin–orbit coupling, which would split Se 4p."], "values": {"filled_shells": {"Ag 4d": {"electrons_per_atom": 9.7, "centre_eV": -3.76, "lower_mark_eV": -4.7, "upper_mark_eV": -1.8}, "Ti 3d": {"electrons_per_atom": 2.8, "centre_eV": -1.93, "lower_mark_eV": -6.1, "upper_mark_eV": -0.7}, "Se 4p": {"electrons_per_atom": 4.6, "centre_eV": -2.44, "lower_mark_eV": -4.6, "upper_mark_eV": -0.4}}, "states_at_the_fermi_level_per_eV_per_atom": 0.61, "mean_states_per_eV_per_atom_in_ranges_from_the_fermi_level": {"−1.5 to 0 eV": 0.83, "−0.3 to 0 eV": 1.23, "0 to 0.3 eV": 0.4, "0 to 1.5 eV": 0.084}, "shares_at_the_fermi_level_percent": {"Se 4p": 70, "Ag 4d": 23, "Ti 3d": 3, "the rest": 4}, "states_at_the_fermi_level_per_eV_per_atom_of_its_element": {"Ag 4d": 0.38, "Ti 3d": 0.15, "Se 4p": 0.85}}, "structure": {"cell": {"a": 6.148}, "sites": [["Ag", "3c", 0, 0.5, 0.5], ["Ti", "1b", 0.5, 0.5, 0.5], ["Se", "4e", 0.2712, 0.2712, 0.2712]], "relaxed_in": "r²SCAN+rVV10", "starting_structure": "a calculated one, made by putting other elements into a structure from the Materials Project or the Crystallography Open Database and relaxing it with the learned potential PET-OMat"}, "ground_state": {"method": "r²SCAN+rVV10", "program": "our DFT code", "energy_above_hull_meV_per_atom": 106, "magnetic_order": "none"}, "notes_on_the_results": {"notes": ["Within 1.5 eV of the Fermi level the density of states, per eV and atom and averaged over about 0.1 eV, is highest (1.87) at −1.35 eV. It stays above half of that from −1.73 to −1.18 eV, which reaches beyond those 1.5 eV. Within 1.5 eV of the Fermi level it is lowest (0.000) at +1.30 eV."]}, "run_times": {"this_property": ["Our DFT code, r²SCAN+rVV10 single point with density of states (8 atoms, 6×6×6 k-mesh, 11×11×11 k-mesh for the density of states): 32 s on 4 vCPUs (AMD EPYC)."]}}